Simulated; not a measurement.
{"formula": "AcPa3O8", "space_group": "R-3m", "property": "relaxed structure and formation energy", "method": {"name": "r²SCAN", "program": "dft", "known_error": "On compounds of Pa to Cm in our tests, with or without rVV10, it missed over 50 measured formation enthalpies by 0.07 to 0.08 eV per atom and 147 volumes by 2.2% on average."}, "notes": ["A learned potential took the relaxation's first steps, and DFT finished it. No distortion of lower symmetry was looked for, except any that an order of spins or orbitals brings, so the crystal may be unstable against one.", "The values with spin–orbit coupling rest on a further run, with no atom moved and the spins started along c. All the others leave it out. With Pa to Cm we haven't tested the coupling's effect on the formation energy against measurement, and it can differ much between functionals and between programs.", "The hull is built from a list of measured and predicted phases of these elements, in the same method. Most of those were relaxed by a learned potential and then loosely by DFT, which in a few left the potential's cell as it was.", "In our tests the cohesive energies of Th to Cm missed by up to 1 eV per atom.", "The states at the Fermi level are averaged over about 0.1 eV.", "A label such as Pa1 counts that element's sites, in the structure's order.", "The formation energy is relative to fcc Ac, tetragonal Pa and O₂ molecules.", "Our list of phases has no other structure of this formula, so none was compared.", "Few compounds of Pa have been made, so a missing competing phase is likelier than usual.", "A partly filled 5f shell has several states in r²SCAN, and a calculation can end in one that is up to 0.1 eV per atom above the lowest, with another gap and another ranking of the magnetic orders.", "The moments on protactinium are the spins alone, without the orbital moment, which opposes the spin and is usually as large or larger. The real moments on protactinium, and their order, may be quite different, or they may vanish.", "Actinium and protactinium have no stable isotopes, so this crystal is radioactive.", "r²SCAN can give a metal moments that are too large, or that the real one lacks, and can choose the wrong order."], "caution": "Some of these results are doubtful; see the notes after them.", "values": {"formation_energy_eV_per_atom": -3.885, "energy_above_hull_meV_per_atom": 4, "cohesive_energy_eV_per_atom": 7.67, "band_gap_eV": 0.0, "states_at_fermi_level_per_eV_per_atom": 0.27, "unenhanced_sommerfeld_coefficient_mJ_per_K2_per_mol_of_atoms": 0.65, "density_g_per_cm3": 10.13, "volume_Å3_per_atom": 14.32, "magnetic_order": "ferromagnetic", "kind_of_order_is_decided_in_this_method": false, "net_moment_μB_per_formula_unit": 2.0, "formation_energy_with_spin_orbit_eV_per_atom": -3.902, "band_gap_with_spin_orbit_eV": 0.0, "states_at_fermi_level_with_spin_orbit_per_eV_per_atom": 0.4, "dimensions_of_bonding": 3, "is_polar": false, "nearest_neighbours_Å": {"Pa–O": 2.19, "Ac–O": 2.52}, "neighbours": {"Ac": "8 O (6 at 2.52 and 2 at 2.70 Å)", "Pa1 and Pa2": "8 O at 2.19 to 2.41 Å [PaO₈ cube]", "O1": "3 Pa at 2.35 Å and 1 Ac at 2.70 Å", "O2 and O4": "4 Pa at 2.31 to 2.41 Å", "O3": "1 Pa at 2.19 Å and 3 Ac at 2.52 Å"}, "shortest_distances_of_other_pairs_Å": {"Pa–Pa": 3.87, "Ac–Ac": 3.93, "Ac–Pa": 4.0}, "lowest_mixture_of_other_formulas": [{"formula": "AcPa9O20", "space_group": "P-1", "share_of_atoms": 0.625, "formation_energy_eV_per_atom": -3.858, "structure_is_by_analogy": true}, {"formula": "AcPaO4", "space_group": "R-3m", "share_of_atoms": 0.375, "formation_energy_eV_per_atom": -3.942, "structure_is_from": "Alexandria"}], "energy_above_that_mixture_meV_per_atom": 4}, "structure": {"cell": {"a": 3.932, "c": 38.512}, "sites": [["Ac", "3a", 0, 0, 0], ["Pa", "3b", 0, 0, 0.5], ["Pa", "6c", 0, 0, 0.2479], ["O", "6c", 0, 0, 0.0701], ["O", "6c", 0, 0, 0.1869], ["O", "6c", 0, 0, 0.3049], ["O", "6c", 0, 0, 0.4401]], "relaxed_in": "r²SCAN", "before_relaxation": {"source": "a guess, made by putting other elements into another crystal's structure, and relaxing or resizing it with learned potentials", "space_group": "R-3m", "cell": {"a": 3.931, "c": 38.442}, "sites": [["Ac", "3a", 0, 0, 0], ["Pa", "3b", 0, 0, 0.5], ["Pa", "6c", 0, 0, 0.2473], ["O", "6c", 0, 0, 0.0709], ["O", "6c", 0, 0, 0.1861], ["O", "6c", 0, 0, 0.3046], ["O", "6c", 0, 0, 0.4407]]}}, "notes_on_the_results": {"notes": ["Through its 8 O, Ac shares edges with 6 Ac and 6 Pa. Through its 8 O, Pa1 shares edges with 12 Pa. Through its 8 O, Pa2 shares edges with 3 Ac and 9 Pa.", "The relaxed crystal is itself among the listed phases, one built by analogy with a form of CeTh₃O₈.", "The magnetic order is undecided, since an order that lay near or below parallel spins in rougher runs has no final run on this structure.", "A distortion to a lower symmetry strains the crystal by up to 0.4% and shifts atoms by up to 0.01 Å, which is averaged out in the structure that is given.", "r²SCAN puts the filled 5f levels of protactinium too high and the empty ones too low, which can close a gap, and then makes its magnetic order unreliable. Such salts are usually insulators, so the real crystal may well have a gap."]}, "run_times": {"relaxation_and_ground_state": ["The learned potential PET-MAD, first guess at the structure, which DFT may not use (12 atoms): 10 s on 4 vCPUs (AMD EPYC).", "r²SCAN single point, 7 runs (12 atoms): from 9 s (169 k-points, light settings) to 63 s (169 k-points, spin-polarised, light settings) on 4 vCPUs, summing to 3.8 min.", "r²SCAN single point, 14 runs (spin-polarised): from 19 s (24 atoms, 100 k-points, light settings) to 7.9 min (24 atoms, 392 k-points) on 16 vCPUs, summing to 23 min.", "r²SCAN relaxation, 5 runs (spin-polarised): from 95 s (12 atoms, 256 k-points, 7 steps) to 22 min (24 atoms, 392 k-points, 8 steps) on 16 vCPUs (Intel Xeon), summing to 52 min.", "r²SCAN single point with band energies, 2 runs (12 atoms, 588 k-points, spin-polarised): 77 s (bands at 55 k-points) and 2.7 min (bands at 367 k-points) on 16 vCPUs (Intel Xeon).", "r²SCAN single point with density of states (12 atoms, 120 k-points, 960-point k-mesh for the density of states, spin-polarised): 71 s on 16 vCPUs (Intel Xeon).", "r²SCAN+SOC single point with density of states (12 atoms, 120 k-points, 960-point k-mesh for the density of states): 8.4 min on 16 vCPUs (Intel Xeon).", "Together these used 24 vCPU-hours."]}}